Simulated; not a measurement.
{"formula": "Hf2Ni3AuAl2", "space_group": "P3m1", "property": "orbital make-up of the electronic states", "method": {"name": "r²SCAN, with Löwdin's projections of the states", "program": "our DFT code", "known_error": "In our tests on 61 crystals, our DFT code and VASP agreed within 0.05 eV on a centre and 1 point on a share nine times in ten, but another choice of orbitals often changes a share by 10 to 60% of itself, and typically moves a centre by 0.1 eV, or by 0.3 for an early metal's d and 0.7 for a metal's p."}, "notes": ["Our DFT code projects the states on free atoms' orbitals, made orthogonal by Löwdin's method, and our own script averages over energy, so counts and shares are approximate.", "A shell's centre is the mean energy of the middle 80% of its filled states, over all its element's atoms, and its marks are the means around their 10% and 90% points. Its count includes its share of the bonds, so a formally empty shell has one too.", "Energies are from the Fermi level, and states are counted down to −12 eV, or −17 for Hf 5d and Al 3p. A shell may have gaps between its marks, so its centre is a mean and needn't be a level. Weight in a distant band can pull a mark far out, and the centre too.", "Densities of states are of both spins, and are converged to about 5%, except beside narrow peaks and in dips. Those at the Fermi level are averaged over about 0.1 eV, so beside a steep edge they take in its tail.", "The rest of the states lies in shells that aren't named, such as most elements' outer s, or in no orbital, as between the atoms. Most metals' empty p shells aren't projected on, so their neighbours' counts and shares take in part of that weight.", "These states are calculated without spin–orbit coupling, which would split Au 5d and Hf 5d."], "values": {"filled_shells": {"Hf 5d": {"electrons_per_atom": 3.1, "centre_eV": -2.72, "lower_mark_eV": -6.2, "upper_mark_eV": -0.5}, "Ni 3d": {"electrons_per_atom": 8.8, "centre_eV": -2.23, "lower_mark_eV": -3.5, "upper_mark_eV": -1.2}, "Au 5d": {"electrons_per_atom": 9.4, "centre_eV": -5.99, "lower_mark_eV": -6.8, "upper_mark_eV": -4.0}, "Al 3p": {"electrons_per_atom": 2.6, "centre_eV": -3.29, "lower_mark_eV": -6.9, "upper_mark_eV": -0.5}}, "states_at_the_fermi_level_per_eV_per_atom": 0.23, "mean_states_per_eV_per_atom_in_ranges_from_the_fermi_level": {"−1.5 to 0 eV": 0.73, "−0.3 to 0 eV": 0.32, "0 to 0.3 eV": 0.3, "0 to 1.5 eV": 0.38}, "shares_at_the_fermi_level_percent": {"Hf 5d": 41, "Ni 3d": 29, "Al 3p": 16, "Au 5d": 2, "the rest": 12}, "states_at_the_fermi_level_per_eV_per_atom_of_its_element": {"Hf 5d": 0.37, "Ni 3d": 0.17, "Au 5d": 0.041, "Al 3p": 0.15}}, "structure": {"cell": {"a": 4.138, "c": 8.184}, "sites": [["Hf", "1a", 0, 0, 0], ["Hf", "1b", "1/3", "2/3", 0.4704], ["Ni", "1a", 0, 0, 0.3156], ["Ni", "1a", 0, 0, 0.6413], ["Ni", "1b", "1/3", "2/3", 0.1527], ["Au", "1b", "1/3", "2/3", 0.8206], ["Al", "1c", "2/3", "1/3", 0.2391], ["Al", "1c", "2/3", "1/3", 0.6974]], "relaxed_in": "r²SCAN", "starting_structure": "a calculated one from the Open Quantum Materials Database"}, "ground_state": {"method": "r²SCAN", "program": "our DFT code", "energy_above_hull_meV_per_atom": 2, "magnetic_order": "none"}, "notes_on_the_results": {"notes": ["Within 1.5 eV of the Fermi level the density of states, per eV and atom and averaged over about 0.1 eV, is highest (1.97) at the lower end of that range. Within 1.5 eV of the Fermi level it is lowest (0.19) at the upper end of that range."]}, "run_times": {"this_property": ["Our DFT code, r²SCAN single point with density of states (8 atoms, 500 k-points, 2,592-point k-mesh for the density of states): 28 s on 16 vCPUs (AMD EPYC)."]}}